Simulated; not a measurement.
{"material": "amorphous Ge₂₃In₁₇Se₆₀", "nominal_atomic_percent": {"Ge": 23.0, "In": 17.0, "Se": 60.0}, "how_its_cells_were_made": "A learned potential (a NEP) cooled 6 melts of about 100 atoms (starting temperature 1200 K) at 0.7 to 6.3 K/ps, under 0.3 GPa, and another, PET-MAD, annealed them. VASP, in r²SCAN+rVV10 without spin, then relaxed each glass's atoms and volume at 0 K. The melts were cooled under a load, which was chosen to bring six trial glasses near their measured densities. So fast a quench leaves more disorder than a real glass has, and the composition may really crystallise or unmix.", "cell": "Number 1 of 6. One cell's values scatter about the glass's.", "atoms_in_the_cell": {"Ge": 22, "In": 16, "Se": 58}, "structure": {"method": "A learned potential's quench, last relaxed in r²SCAN+rVV10 by our DFT code.", "cubic_cell_side_angstrom": 14.027, "positions_angstrom": {"Ge": [[7.47, 1.18, 9.83], [10.72, 4.87, 6.85], [0.32, 13.22, 11.3], [5.65, 13.44, 8.16], [13.33, 7.67, 12.92], [13.2, 3.58, 5.39], [0.23, 9.73, 9.91], [4.67, 4.11, 0.89], [3.4, 12.99, 6.14], [9.8, 13.16, 1.78], [12.42, 3.08, 9.7], [5.96, 10.58, 2.67], [9.01, 4.4, 9.96], [11.01, 9.34, 4.44], [5.45, 10.08, 6.15], [6.62, 4.46, 4.22], [11.31, 4.47, 12.86], [0.22, 9.77, 6.11], [7.82, 11.16, 6.65], [7.8, 7.34, 6.08], [2.81, 4.2, 9.61], [8.89, 1.04, 4.74]], "In": [[5.58, 0.68, 2.77], [7.08, 13.04, 13.58], [4.5, 6.07, 7.41], [5.81, 4.82, 11.19], [12.48, 12.43, 8.13], [1.77, 3.17, 2.74], [0.79, 2.83, 13.08], [0.57, 13.63, 0.58], [10.06, 7.38, 0.8], [13.79, 9.49, 2.47], [4.19, 2.24, 6.38], [8.1, 11.82, 10.38], [2.98, 10.21, 0.18], [10.32, 13.74, 12.44], [12.26, 13.56, 4.86], [5.84, 8.21, 13.99]], "Se": [[8.81, 0.92, 0.2], [3.76, 6.39, 9.94], [0.69, 4.04, 10.71], [1.46, 9.01, 7.99], [2.0, 0.46, 12.51], [1.34, 8.78, 4.35], [4.22, 11.13, 4.36], [5.09, 12.52, 1.13], [6.11, 13.49, 11.18], [4.6, 5.06, 3.1], [12.05, 2.26, 12.31], [8.98, 11.36, 12.81], [5.88, 0.21, 5.78], [0.98, 8.3, 0.46], [2.37, 4.61, 0.48], [4.27, 8.74, 1.98], [11.28, 8.72, 12.94], [4.96, 1.87, 0.38], [13.22, 5.46, 13.87], [11.68, 7.57, 2.96], [3.44, 0.61, 8.32], [8.02, 9.88, 8.75], [13.03, 4.87, 7.46], [3.25, 1.43, 3.96], [1.69, 11.31, 11.03], [7.9, 13.12, 3.41], [0.36, 12.16, 6.24], [0.61, 4.96, 4.14], [6.19, 4.08, 6.57], [9.64, 3.09, 8.08], [8.11, 2.93, 11.59], [4.32, 2.78, 10.71], [4.23, 11.31, 7.91], [9.72, 13.93, 9.9], [12.07, 10.53, 9.81], [8.3, 6.05, 4.03], [2.45, 4.24, 7.25], [4.61, 9.71, 12.27], [10.93, 3.95, 4.69], [7.44, 6.11, 9.67], [10.92, 0.97, 3.08], [8.63, 9.47, 4.86], [13.84, 1.92, 1.42], [12.06, 8.97, 6.51], [13.98, 1.4, 5.72], [11.9, 11.2, 3.2], [6.15, 5.55, 13.69], [11.11, 5.41, 10.63], [12.7, 12.58, 12.98], [9.6, 4.82, 0.34], [9.87, 6.93, 7.48], [1.6, 11.73, 1.89], [10.48, 12.94, 6.63], [7.5, 2.58, 3.1], [4.33, 7.93, 5.72], [8.01, 8.84, 1.17], [13.7, 0.39, 9.41], [0.31, 7.54, 10.8]]}}, "density": {"method": "The volume that VASP's r²SCAN+rVV10 gave after the learned potential's quench.", "known_error": "It was about 4% under the measured density in 32 chalcogenide glasses and films.", "g_per_cm3": 4.82}, "thermal_conductivity": {"method": "Calculated by the harmonic theory of Allen and Feldman, in r²SCAN+rVV10 without spin, by our plane-wave PAW DFT code. That relaxed the cell's atoms again at its volume, to 0.003 eV/Å, and found its force constants by perturbation theory, at 300 eV and Γ. They were interpolated to 4×4×4 wavevectors, with the long-ranged forces of the Born charges. A mode's diffusivity sums its couplings to the others by the heat flux, and we gave that sum's delta function a Gaussian's standard deviation of 0.43 meV, which is four spacings of the lower half of the modes. The modes have Bose–Einstein statistics, and the structure is frozen at every temperature. Anharmonicity, the long free paths of sound waves, any electrons' heat and a film's interfaces are left out.", "known_error": "It usually reads low, and it failed its check on changes. For about 35 chalcogenide glasses and films at room temperature, it gave a median of about 0.75 of the measured value, and 0.6 to 1.15 for eight in ten. Most bulk selenides read about 0.7, as did Ge₂Sb₂Te₅, the best-measured film, while one laboratory's films and two Te-rich glasses mostly read high. It followed the changes among bulk Ge–Ga–Se glasses, but among like tellurides it did worse than assuming none. Other temperatures are unchecked, and many such glasses soften or crystallise below 600 K.", "at_300_k_w_per_m_k": 0.183, "along_x_y_and_z_at_300_k_w_per_m_k": [0.182, 0.165, 0.203], "by_temperature_w_per_m_k": {"100 K": 0.162, "150 K": 0.174, "200 K": 0.179, "250 K": 0.182, "300 K": 0.183, "400 K": 0.185, "500 K": 0.186, "600 K": 0.186}}, "dielectric_response": {"method": "Perturbation theory in r²SCAN+rVV10 by our DFT code, on one shifted k-point, with the ions' part from the harmonic modes at Γ. One soft mode can dominate that part in a cell.", "known_error": "These weren't checked against measurements, and defect levels in a quenched cell's gap can inflate them. In 99 chalcogenide cells the electronic constant was a median 6% above that of a method in VASP, and the static one 9%.", "electronic_dielectric_constant": 7.79, "static_dielectric_constant": 15.2, "mean_born_charges_e": {"Ge": 2.45, "In": 3.01, "Se": -1.76}}, "notes_on_the_results": {"remarks": ["3 of the 6 melts showed Bragg peaks at first, and ended amorphous only when cooled again, faster."]}, "run_times": ["r²SCAN+rVV10 relaxation, perturbation theory with a field and Allen–Feldman sums in our DFT code (96 atoms): 995 s on 16 vCPUs (AMD EPYC)."]}